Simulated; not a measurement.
{"formula": "TiTa2Nb2B6", "space_group": "Cmmm", "property": "electric field gradients and quadrupole couplings", "method": {"name": "r²SCAN", "program": "dft", "known_error": "In our tests on 74 crystals, 83 quadrupole couplings of various elements lay typically 10% from the measured ones, and within 25% four times in five, though small ones can be far off."}, "notes": ["The gradients are for atoms at rest. Vzz is the tensor's principal value of largest size. A coupling is the size of eQVzz/h, for the isotope's tabulated quadrupole moment Q (Stone, IAEA, INDC(NDS)-0833, 2021). A site's number counts its element's sites in the structure's order.", "Spin–orbit coupling is left out, which can move the gradients at and beside Ta. In our tests it moved some heavy elements' by next to nothing, and Bi's in Bi₂Se₃ by over half."], "caution": "Some of these results are doubtful; see the notes after them.", "structure": {"cell": {"a": 3.125, "b": 22.668, "c": 3.284}, "sites": [["Ti", "2a", 0, 0, 0], ["Ta", "4i", 0, 0.3868, 0], ["Nb", "4j", 0, 0.1938, 0.5], ["B", "4i", 0, 0.2724, 0], ["B", "4j", 0, 0.0802, 0.5], ["B", "4j", 0, 0.4616, 0.5]], "relaxed_in": "r²SCAN", "starting_structure": "a calculated one from the Open Quantum Materials Database"}, "values": {"sites": {"Ti": {"Vzz_1e21_V_per_m2": -2.1, "asymmetry": 0.8, "isotope": "49Ti", "quadrupole_coupling_size_MHz": 12.5, "highest_NQR_line_MHz": 2.5}, "Ta": {"Vzz_1e21_V_per_m2": 5.77, "asymmetry": 0.89, "isotope": "181Ta", "quadrupole_coupling_size_MHz": 442, "highest_NQR_line_MHz": 86.8}, "Nb": {"Vzz_1e21_V_per_m2": -2.51, "asymmetry": 0.96, "isotope": "93Nb", "quadrupole_coupling_size_MHz": 19.4, "highest_NQR_line_MHz": 2.98}, "B1": {"Vzz_1e21_V_per_m2": -0.3, "asymmetry": 0.33, "Vzz_axis": "along c", "isotope": "11B", "quadrupole_coupling_size_MHz": 0.293, "highest_NQR_line_MHz": 0.149}, "B2": {"Vzz_1e21_V_per_m2": -0.18, "asymmetry": 0.11, "Vzz_axis": "along c", "isotope": "11B", "quadrupole_coupling_size_MHz": 0.18, "highest_NQR_line_MHz": 0.09}, "B3": {"Vzz_1e21_V_per_m2": 0.34, "asymmetry": 0.87, "Vzz_axis": "along a", "isotope": "11B", "quadrupole_coupling_size_MHz": 0.337, "highest_NQR_line_MHz": 0.188}}}, "ground_state": {"method": "r²SCAN", "program": "dft", "energy_above_hull_meV_per_atom": 13, "magnetic_order": "none"}, "notes_on_the_results": {"notes": ["By Löwdin's projections, B1's p orbital along the axis of Vzz holds 0.92 electrons, and the two across it 0.85 each on average; B2's p orbital along the axis of Vzz holds 0.94 electrons, and the two across it 0.87 each on average; B3's p orbital along the axis of Vzz holds 0.83 electrons, and the two across it 0.91 each on average. These counts move charge from anions to cations, so they compare only between sites with like neighbours, and to about 0.03 electron. In our tests an imbalance of under 0.2 electron followed the gradient poorly.", "At Ti, Ta and Nb, a coarser mesh of k-points may change the gradient by up to a quarter, or by 0.04 × 10²¹ V/m² where it is small.", "Where the asymmetry is near 1, Vzz's sign and axis say little."]}, "run_times": {"this_property": ["r²SCAN single point with electric field gradients, 2 runs (11 atoms): 10 s (960 k-points) and 13 s (1,600 k-points) on 16 vCPUs (AMD EPYC).", "r²SCAN single point (11 atoms, 960 k-points): 10 s on 16 vCPUs (AMD EPYC).", "Together these used 8.8 vCPU-minutes."]}}